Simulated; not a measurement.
{"formula": "CsUVBr6", "space_group": "P312", "property": "refractive index and optical absorption", "method": {"name": "r²SCAN+U+rVV10 by independent particles, moved to HSE06's gap, without excitons, local fields, phonons or spin–orbit coupling", "program": "dft", "known_error": "We have no test on magnets, and in our tests on 54 other crystals with direct gaps over 1.2 eV, it missed the refractive index measured below the gap by 3% on average."}, "notes": ["Spin–orbit coupling, which is left out, splits a partly filled f shell, and may change the gap and this spectrum markedly.", "The onsets share the error of HSE06's gap. We have no test on such magnets, and in our tests on four magnetic dioxides of actinides HSE06 missed the measured gap by 0.3 eV on average.", "Coordinates of k are in the reciprocal axes of the conventional cell.", "The remaining notes are on the crystal's structure and ground state.", "A partly filled 5f shell has several states in r²SCAN, and a calculation can end in one that is up to 0.1 eV per atom above the lowest, with another gap and another ranking of the magnetic orders.", "The ground state's moments on uranium are the spins alone, without the orbital moments that spin–orbit coupling brings. The real moments on uranium, and their order, may be quite different, or they may vanish.", "r²SCAN puts the filled 5f levels of uranium too high and the empty ones too low, so the real gap may be much wider than r²SCAN's, as it was by 1.5 to 2 eV in our tests of three dioxides.", "With spin–orbit coupling a gap in r²SCAN+U+rVV10 is usually too narrow, so it needn't be nearer the real one than the gap without.", "r²SCAN+U+rVV10 can choose the wrong magnetic order, or give one to a crystal that really has none."], "structure": {"cell": {"a": 7.129, "c": 8.099}, "sites": [["Cs", "1a", 0, 0, 0], ["U", "1d", "1/3", "2/3", 0.5], ["V", "1f", "2/3", "1/3", 0.5], ["Br", "6l", 0.3739, 0.0263, 0.3036]], "relaxed_in": "r²SCAN+U+rVV10 (U = 1 eV on V)", "starting_structure": "a calculated one from the Alexandria database"}, "values": {"refractive_index_at_long_wavelengths": 1.73, "electronic_permittivity": 2.98, "refractive_index_at_589_nm": 1.77, "refractive_index_at_589_nm_by_polarisation": {"across c": 1.78, "along c": 1.74}, "birefringence_at_long_wavelengths": 0.03, "birefringence_at_589_nm": 0.041, "abbe_number": 21, "onset_of_direct_absorption_at_1_per_μm_eV": 3.06, "onset_above_band_gap_eV": 0.0, "onset_of_direct_absorption_at_10_per_μm_eV": 3.8, "direct_absorption_at_589_nm_per_μm": 0, "efficiency_of_an_ideal_solar_cell_0.5_μm_thick_by_direct_absorption_percent": 3.4}, "ground_state": {"method": "r²SCAN+U+rVV10", "program": "dft", "energy_above_hull_meV_per_atom": 88, "magnetic_order": "ferromagnetic"}, "notes_on_the_results": {"notes": ["Every transition is moved up by 1.50 eV, which makes the least direct gap 3.06 eV, as in HSE06. That is also its band gap.", "The transition across r²SCAN+U+rVV10's least direct gap, at a point near k = (0.33, 0.33, 0.4), is weak: its Kane energy 2|p|²/m is 0.04 eV, as a mean over polarisations (0.06 across c and 0.00 along c). That is summed over the 3 transitions within about 0.03 eV of the lowest. No transition at that point up to 3.0 eV higher has a mean Kane energy of 1 eV.", "Some polarisation reaches 1 per μm at 3.06 eV, and at 3.42 eV all of them do, a spread of 0.35 eV. By axis, it is first reached at 3.06 eV across c and 3.42 eV along c. In between, the strongest absorption falls back to 0.29 per μm, at 3.36 eV.", "Up to 10 eV, the mean ε₂, smoothed by 0.1 eV, has peaks of 0.74 at 4.0 eV, 0.26 at 4.8 eV, 3.8 at 8.1 eV and 4.1 at 9.5 eV.", "Sunlight (AM1.5G) offers 1.6 mA/cm² above the band gap of 3.06 eV, of which a film 500 nm thick on a mirror, with no reflection at its front, absorbs 1.3. With only the radiative loss of a perfect absorber with that gap, a film's efficiency would be 3.4%.", "In a magnet one shift for all transitions is crude, and those within an ion's own shell, which colour many such crystals, are missing. With uranium, spin–orbit coupling could lower the edge by anything from almost nothing to about 1.2 eV, and no value from this spectrum is corrected for that. If p, d or f levels of uranium form a band edge, spin–orbit coupling mixes them, which can brighten a weak or forbidden transition, though not one that parity forbids, and can shrink the spread between polarisations. r²SCAN+U+rVV10 misplaces the f levels of uranium, so the transitions from or to them are unreliable."]}, "run_times": {"this_property": ["HSE06 single point with band energies, 2 runs (9 atoms, 3×3×3 k-mesh, bands at 6 k-points, spin-polarised): 3.2 to 7.1 min each on 16 vCPUs (Intel Xeon).", "PBEsol+U single point, 7 runs (9 atoms, 2×2×2 k-mesh, spin-polarised): 12 s to 3.2 min each on 4 vCPUs (Intel Xeon), summing to 12 min.", "PBEsol+U search for the lowest filling of the orbitals (9 atoms, 2×2×2 k-mesh, spin-polarised, light settings): 3.6 min on 4 vCPUs (Intel Xeon).", "r²SCAN+U+rVV10 single point with independent-particle optics, 2 runs (9 atoms, 180 k-points, spin-polarised): 74 s (1 k-point for the optics, 37 empty bands) and 4.7 min (77 empty bands, k·p interpolation between the k-points) on 16 vCPUs.", "Together these used 5.4 vCPU-hours."]}}